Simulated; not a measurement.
{"formula": "Na3Sr2TaO6", "space_group": "C2/m", "property": "phonon spectrum", "method": {"name": "harmonic phonons by finite displacements in r²SCAN", "program": "The DFT code for the forces and phonopy 4.13 for the interpolation, with our own scripts for the force constants and sums", "known_error": "In our tests of r²SCAN on insulators without moments, the highest optical frequency at Γ, without any longitudinal shift, was typically 1.3% from the measured one (91 crystals) and the entropy at 298 K 1.2% (62), with nine in ten within about 6 and 4%, but one soft polar mode was 30% too low."}, "notes": ["The force constants are from frozen waves at 6 distinct wavevectors, on a superlattice that is at least 11 Å across.", "The LO–TO splitting is from Born charges and ε∞ found by perturbation theory with r²SCAN.", "The sums over the modes are given whether or not the crystal survives to each temperature, and leave out anharmonicity and thermal expansion.", "An instability between the calculated wavevectors could be missed, as could a weak one to a uniform strain.", "The Debye temperature is that of a Debye spectrum with the same mean frequency, and can lie far from the usual one, which rests on the sound waves.", "The dispersion's lines are in the reciprocal axes of the conventional cell, and run from Γ up to the wave that doubles the primitive cell. A point with * is interpolated, which is least sure for the lowest branches, and can make a real mode imaginary. At ζ = 0 the longitudinal modes have their shift for that direction.", "Wavevectors q are in the reciprocal axes of the conventional cell. After ≡ comes the shortest equivalent one.", "The values leave out spin–orbit coupling.", "The remaining notes are on the crystal's structure and ground state.", "In a wide-gap oxide of Ti, V, Nb, Ta, Mo or W, the gap in r²SCAN is typically 0 to 15% below the measured edge of absorption, by our tests."], "structure": {"cell": {"a": 5.977, "b": 10.498, "c": 5.799, "beta": 109.74}, "sites": [["Na", "2a", 0, 0, 0], ["Na", "4g", 0, 0.3533, 0], ["Sr", "4h", 0, 0.1683, 0.5], ["Ta", "2d", 0, 0.5, 0.5], ["O", "4i", 0.2863, 0, 0.7046], ["O", "8j", 0.2064, 0.3629, 0.7151]], "relaxed_in": "r²SCAN", "starting_structure": "a calculated one, made by putting other elements into a structure from the Materials Project or the Crystallography Open Database and relaxing it with the learned potential PET-OMat"}, "values": {"has_imaginary_modes": false, "highest_frequency_cm-1": 673, "optical_frequencies_at_gamma_cm-1": [87, 92, 124, 137, 174, 177, 178, 180, 188, 205, 206, 212, 232, 242, 261, 268, 302, 303, 313, 325, 338, 345, 370, 389, 422, 422, 427, 444, 461, 462, 470, 482, 661], "frequencies_at_zone_boundary_cm-1": {"q = (0, 0, 1/2)": [48, 55, 89, 97, 98, 109, 122, 171, 180, 183, 186, 189, 204, 206, 206, 225, 251, 266, 278, 290, 308, 319, 327, 334, 347, 379, 414, 424, 433, 446, 457, 459, 472, 492, 550, 663], "q = (1, 0, 0) ≡ (0, 1, 0)": [59, 76, 90, 100, 111, 123, 132, 142, 170, 170, 180, 182, 183, 199, 213, 237, 247, 264, 268, 293, 306, 315, 326, 347, 351, 359, 417, 437, 437, 437, 453, 470, 474, 513, 568, 665], "q = (1, 0, 1/2) ≡ (0, 1, 1/2)": [63, 91, 101, 111, 121, 128, 141, 148, 154, 168, 169, 187, 196, 208, 221, 226, 238, 259, 278, 284, 313, 315, 322, 329, 354, 407, 413, 422, 425, 444, 455, 474, 487, 512, 521, 666], "q = (1/2, 1/2, 0)": [72, 76, 86, 117, 124, 128, 139, 146, 159, 166, 175, 186, 196, 207, 223, 228, 248, 258, 277, 295, 306, 309, 313, 345, 358, 374, 408, 427, 440, 443, 448, 453, 491, 519, 556, 666], "q = (1/2, 1/2, 1/2)": [73, 80, 88, 92, 113, 128, 138, 147, 154, 159, 180, 183, 193, 201, 207, 229, 256, 258, 269, 290, 302, 318, 321, 325, 355, 407, 413, 422, 435, 447, 459, 463, 481, 521, 525, 668]}, "dispersion_cm-1": {"(ζ, 0, 0)": {"ζ = 0": [0, 0, 0, 92, 92, 127, 137, 174, 177, 180, 181, 191, 205, 206, 212, 242, 243, 265, 268, 302, 303, 313, 337, 345, 367, 389, 422, 422, 426, 444, 449, 461, 470, 482, 592, 661], "ζ = 1/2*": [67, 78, 91, 108, 125, 129, 139, 145, 157, 165, 176, 199, 200, 207, 210, 233, 240, 261, 276, 296, 303, 314, 330, 342, 363, 364, 398, 427, 435, 445, 453, 453, 493, 516, 557, 666], "ζ = 1": [59, 76, 90, 100, 111, 123, 132, 142, 170, 170, 180, 182, 183, 199, 213, 237, 247, 264, 268, 293, 306, 315, 326, 347, 351, 359, 417, 437, 437, 437, 453, 470, 474, 513, 568, 665]}, "(0, ζ, 0)": {"ζ = 0": [0, 0, 0, 87, 92, 124, 140, 174, 178, 179, 180, 188, 206, 212, 221, 232, 242, 261, 268, 302, 303, 325, 338, 343, 370, 384, 422, 422, 427, 435, 461, 462, 470, 482, 591, 661], "ζ = 1/2*": [32, 53, 76, 84, 104, 123, 149, 156, 158, 175, 183, 186, 191, 200, 225, 235, 243, 265, 269, 297, 303, 332, 338, 343, 346, 363, 420, 431, 432, 443, 457, 468, 472, 493, 581, 663], "ζ = 1": [59, 76, 90, 100, 111, 123, 132, 142, 170, 170, 180, 182, 183, 199, 213, 237, 247, 264, 268, 293, 306, 315, 326, 347, 351, 359, 417, 437, 437, 437, 453, 470, 474, 513, 568, 665]}, "(0, 0, ζ)": {"ζ = 0": [0, 0, 0, 92, 92, 124, 137, 174, 177, 178, 180, 191, 205, 206, 212, 235, 242, 268, 292, 302, 303, 313, 325, 338, 345, 389, 422, 422, 424, 444, 459, 461, 470, 482, 558, 661], "ζ = 1/4*": [32, 37, 68, 91, 95, 115, 130, 175, 178, 180, 181, 193, 196, 206, 213, 231, 247, 273, 280, 294, 306, 316, 327, 342, 343, 383, 418, 426, 428, 444, 454, 461, 477, 484, 554, 662], "ζ = 1/2": [48, 55, 89, 97, 98, 109, 122, 171, 180, 183, 186, 189, 204, 206, 206, 225, 251, 266, 278, 290, 308, 319, 327, 334, 347, 379, 414, 424, 433, 446, 457, 459, 472, 492, 550, 663]}}, "density_of_states": {"bin_width_cm-1": 40, "percent_of_modes": [0, 4, 9, 10, 12, 8, 8, 8, 9, 4, 8, 9, 5, 2, 1, 0, 3]}, "mean_frequency_cm-1": 287, "mean_frequency_by_element_cm-1": {"Na": 191, "Sr": 158, "Ta": 171, "O": 397}, "debye_temperature_of_the_mean_frequency_K": 550, "widest_gap_cm-1": 59, "branch_groups": [{"branches": 35, "range_cm-1": [0, 600], "kinetic_energy_percent": {"O": 49, "Na": 26, "Sr": 17}}, {"branches": 1, "range_cm-1": [659, 673], "kinetic_energy_percent": {"O": 99}}], "zero_point_energy_meV_per_atom": 53.3, "vibrational_free_energy_meV_per_atom": {"50 K": 53, "100 K": 51, "200 K": 40, "298 K": 20, "600 K": -79, "1000 K": -268}, "vibrational_entropy_J_per_K_mol_atoms": {"50 K": 1.6, "100 K": 6.0, "200 K": 15.5, "298 K": 23.2, "600 K": 38.9, "1000 K": 51.3}, "isochoric_heat_capacity_J_per_K_mol_atoms": {"50 K": 3.6, "100 K": 9.7, "200 K": 17.5, "298 K": 20.8, "600 K": 23.8, "1000 K": 24.5}, "isochoric_specific_heat_at_298_K_J_per_g_K": 0.479, "mean_on_site_force_constant_N_per_m": {"Na": 56, "Sr": 156, "Ta": 460, "O": 162}, "rms_displacement_along_one_axis_at_298_K_Å": {"Na": 0.121, "Sr": 0.082, "Ta": 0.066, "O": 0.084}, "rms_displacement_along_one_axis_at_0_K_Å": {"Na": 0.067, "Sr": 0.039, "Ta": 0.028, "O": 0.056}, "rms_displacement_by_axis_at_298_K_Å": {"Na": {"a": 0.134, "b": 0.125, "c": 0.112}, "Sr": {"a": 0.07, "b": 0.07, "c": 0.099}, "Ta": {"a": 0.061, "b": 0.063, "c": 0.071}, "O": {"a": 0.082, "b": 0.084, "c": 0.086}}}, "ground_state": {"method": "r²SCAN", "program": "dft", "energy_above_hull_meV_per_atom": 22, "magnetic_order": "none"}, "notes_on_the_results": {"notes": ["The optical frequencies at Γ are without the shift of the longitudinal modes, which takes none above the highest.", "The zone's boundary is listed only where a wave doubles the cell. The softest mode there has 41% of its kinetic energy on Ta, 37% on Sr and 19% on O, and moves the atoms mostly along b."]}, "run_times": {"this_property": ["r²SCAN single point, 100 runs: from 16 s (12 atoms, 4×4×4 k-mesh) to 65 s (24 atoms, 32 k-points) on 4 vCPUs (Intel Xeon), summing to 64 min.", "r²SCAN DFPT permittivity and Born charges with their ground state (12 atoms, 60 k-points, further k-points of its own for the field's response): 19 s on 4 vCPUs (Intel Xeon 6975P-C).", "phonopy, phonon spectrum and thermal properties from given force constants (12 atoms): 7 s on 4 vCPUs (AMD EPYC).", "phonopy, phonon density of states from given force constants (12 atoms): 4 s on 4 vCPUs (AMD EPYC).", "phonopy, phonon dispersion from given force constants (12 atoms): 3 s on 4 vCPUs (AMD EPYC).", "Together these used 4.3 vCPU-hours."]}}